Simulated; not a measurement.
{"step": "MoOI4* → MoI4* + O*", "face": "Mo₅Si₃(110)", "about": "Part of a network of reactions for the thermal atomic layer deposition of Mo5Si3 on itself. The slab was cut from the crystal at rev-vdW-DF2's lattice (a = 9.661, c = 4.905 Å), and is 6.8 Å thick, with its lowest 39% of atoms held and Si outermost. In rev-vdW-DF2 it had the lowest surface energy of 18 endings of 3 low-index faces that aren't polar, each in its smallest cell, at chemical potentials midway between those of the film's equilibria with its two neighbouring solids. In rev-vdW-DF2's tests of this slab with Cl, CO and an adatom, a finer k-mesh than the energies' moved an energy of adsorption by up to 0.01 eV (0.7%), a wider cell (where the site was the same) by 0.010 eV (0.5%), and more held layers by 0.11 eV (5.8%), where the percentages are of those energies' mean size.", "method": "Plane-wave PAW DFT in our DFT code. rev-vdW-DF2 made the structures and vibrations, from starts that learned potentials proposed, and r²SCAN+rVV10, optB88-vdW and RPBE are single points on those structures. optB88-vdW is close kin to rev-vdW-DF2, so their agreement shows little, and RPBE has no dispersion, so it binds large fragments too weakly. A star marks what is adsorbed. Each fragment is alone in its cell on a clean face, where a film that grows is crowded and rough. Energies are electronic, with no zero-point energy unless they say so. The slab is Mo30Si24, with its lowest 21 atoms held, in a cell of 1.01 nm² by 25 Å, with a dipole correction. Its k-mesh is 2×2 shifted for structures and 3×3 for energies, which are extrapolated from a Gaussian smearing of 0.2 eV. Each energy had a search for lower electronic states. rev-vdW-DF2's also tested for a magnet, and the other methods have spin only where it found one. Wavenumbers are with the slab held still, so by the reduced mass the stretch of a bond to one of its atoms is too low, by up to about half where that atom is much the lighter. Reactants and products are each at their lowest found, and apart, from runs that aren't among those timed here. For a metal complex that any cycle doses, a whole silane, H2, O2, O3 and N2O, that is only among the forms in which it lands from the gas. Free molecules and solids were relaxed in rev-vdW-DF2 too, in cells and meshes of their own, and each method has one cutoff for them and the slab. Atoms count as bonded within 1.22 times the sum of their covalent radii plus 0.1 Å, and hollows of different stacking aren't told apart.", "search": "The learned potential PET-MAD began 18 scans and 40 guesses with the bonds half made, and refined the lowest, which it also tried at 24 other places. Another learned potential climbed from 32 copies of the lowest tops. A second search began from a low pose of MoOI4* that DFT had relaxed, and DFT also tried pulling that apart. DFT tried 3 of the lowest paths, and a lower one may exist. Moves between sites and conformers are taken to be faster than the step. One calculator jumped between all these structures, which is the likely cause of any warning on its trajectory's energy.", "known_errors": ["Against 15 barriers of small molecules on Ru, Rh, Ir and NiAl, derived from measurements (three are those of functionals that match molecular beams, one of them RPBE), the mean absolute error was 0.41 eV (46% of the mean size) in rev-vdW-DF2, 0.50 (55%) in r²SCAN+rVV10, 0.35 (39%) in optB88-vdW and 0.16 (18%) in RPBE. On average rev-vdW-DF2 put the 7 from the gas 0.56 eV (77%) too low, the 5 splittings on the surface 0.29 eV (31%) too low and the 3 recombinations 0.28 eV (22%) too high. In rev-vdW-DF2, 29 differences between them of over 0.2 eV (0.87 on average) were 58% off, and 86% had the right sign. So rev-vdW-DF2 missed our pass mark (0.2 eV and 25%, with differences under 50% off and 85% right in sign). RPBE met it. Trends between faces are barely tested. No measured case had a halogen, a precursor or a large ligand, or was on Mo or a silicide.", "In all 26 whole reactions that were checked against tabulated enthalpies (of metal halides, carbonyls and RuO₄), all four methods put the way from the gaseous precursor to the film too far uphill, by a mean 1.6 to 1.9 eV a molecule (47% to 57% of the mean size). Their spread doesn't show this error, and how it's shared among the steps is unknown.", "A random 162 steps were searched again on PET-MAD alone, about three times as hard and from another seed. In rev-vdW-DF2 its top was over 0.1 eV lower (about 14% of a typical barrier) in 24, and that much higher in 11. Only 10 of the lower ones were converged saddles that lead to the products, and those were at most 0.5 eV lower.", "As a test of the program alone, VASP made r²SCAN+rVV10 single points on the same structures for 1099 steps of smaller fragments without spin. Its barriers differed from our DFT code's by a mean 0.004 eV (0.6% of their mean size), and by at most 0.03."], "outcome": "The top is a saddle that was converged on DFT's forces, with a negative curvature along its mode. DFT relaxations from its two sides gave the structures before and after it. Those could stop at 0.05 eV/Å, so either may be a shelf and no true minimum.", "top_above_the_reactants_eV": {"r²SCAN+rVV10": 0.63, "optB88-vdW": 0.76, "RPBE": 0.84}, "top_above_the_free_molecule_eV": {"r²SCAN+rVV10": -4.28, "optB88-vdW": -3.65, "RPBE": -1.52, "signs": "agree"}, "reaction_energy_eV": {"rev-vdW-DF2": -0.27, "r²SCAN+rVV10": -0.28, "optB88-vdW": -0.4, "RPBE": -0.36, "range": "0.13 eV, 40% of their mean size (0.13 eV without RPBE)", "signs": "agree"}, "rates": {"about": "By transition-state theory, at kT/h over the highest in free energy of the top and the two sides, with no tunnelling, diffusion or count of equivalent paths. Where two fragments meet, a constant is per site, and is to be multiplied by both coverages. The adsorbate's atoms vibrate harmonically on a rigid slab, with imaginary modes and those under 50 cm⁻¹ raised to that, which understates the entropy of what is loosely bound.", "°C": [200, 300, 400], "forward": {"rev-vdW-DF2_zero_point_change_to_the_top_eV": -0.02, "rev-vdW-DF2_prefactor_over_the_top_at_300_°C_per_s": "5.5e+12", "log10_rate_constant_per_s": {"rev-vdW-DF2": [4.2, 5.7, 6.8], "r²SCAN+rVV10": [6.2, 7.4, 8.2], "optB88-vdW": [4.9, 6.3, 7.2], "RPBE": [4.0, 5.6, 6.6], "range": [2.2, 1.8, 1.6], "range_without_RPBE": [2.0, 1.7, 1.4]}}, "backward": {"rev-vdW-DF2_zero_point_change_to_the_top_eV": -0.01, "rev-vdW-DF2_prefactor_over_the_top_at_300_°C_per_s": "2.8e+12", "log10_rate_constant_per_s": {"rev-vdW-DF2": [1.0, 3.0, 4.4], "r²SCAN+rVV10": [2.9, 4.6, 5.8], "optB88-vdW": [0.3, 2.4, 3.9], "RPBE": [-0.1, 2.1, 3.6], "range": [3.0, 2.5, 2.2], "range_without_RPBE": [2.6, 2.2, 1.9]}}, "from_the_gas": {"about": "Of an ideal gas that is trapped at every collision, and then either leaves or takes this step, on 15 sites a nm².", "collisions_per_site_and_s_at_10_Pa": [3200.0, 2900.0, 2700.0], "log10_chance_per_collision": {"rev-vdW-DF2": [0.0, 0.0, 0.0], "r²SCAN+rVV10": [0.0, 0.0, 0.0], "optB88-vdW": [0.0, 0.0, 0.0], "RPBE": [0.0, 0.0, 0.0], "range": [0.0, 0.0, 0.0], "range_without_RPBE": [0.0, 0.0, 0.0]}}}, "in_rev-vdW-DF2": {"apart": {"MoOI4*": "Mo to 3 Mo and 3 Si; I to 2 Mo (×2); I to 2 Si; O to 1 Si", "MoI4*": "Mo to 1 Mo and 2 Si; I to 2 Mo; I to 1 Si (×2)", "O*": "O to 2 Mo and 1 Si"}, "along_the_path": {"before": {"eV_against_the_top_on_the_structures_mesh": -0.12, "parting_Mo1–O6_Å": 2.27, "bonded": "Mo to 2 Mo and 2 Si; I to 2 Mo and 1 Si; I to 1 Si; I to 2 Mo; O to 2 Si"}, "top": {"eV_against_the_top_on_the_structures_mesh": 0.0, "parting_Mo1–O6_Å": 2.91, "bonded": "Mo to 2 Mo and 1 Si; I to 2 Mo and 1 Si; I to 1 Si; I to 2 Mo; O to 2 Si"}, "after": {"eV_against_the_top_on_the_structures_mesh": -0.35, "parting_Mo1–O6_Å": 3.94, "bonded": "Mo to 2 Mo and 1 Si; I to 2 Mo and 1 Si; I to 1 Si; I to 2 Mo; O to 1 Mo and 2 Si"}}, "at_the_top": {"bonds_to_the_slab_Å": {"Mo1–Si(s)": [2.45], "Mo1–Mo(s)": [2.91, 3.21], "I2–Mo(s)": [2.9, 2.9], "I2–Si(s)": [2.97], "I4–Si(s)": [2.78], "I5–Mo(s)": [2.82, 2.87], "O6–Si(s)": [1.72, 1.74]}, "own_bonds_Å": {"Mo1–I2": 2.69, "Mo1–I3": 2.73, "Mo1–I4": 2.8, "Mo1–I5": 2.91}, "bader_charge_e": -2.05, "bader_charges_e": {"Mo1": 0.73, "I2": -0.26, "I3": -0.37, "I4": -0.29, "I5": -0.27, "O6": -1.6}, "work_function_eV": {"clean": 4.92, "with_it": 5.16}, "d_band_centre_of_the_bonded_atoms_when_clean_eV": -0.32, "moment_of_the_cell_μB": 1.11, "largest_move_of_a_slab_atom_Å": 0.23, "wavenumbers_cm-1": "77i 28 38 51 65 71 85 89 90 102 108 111 124 148 202 217 443 585", "structure_Å": "Mo1 0.00 0.00 1.32; I2 -2.18 1.58 1.45; I3 0.72 0.70 3.86; I4 -1.61 -1.96 2.50; I5 1.97 -2.14 1.51; O6 2.54 1.42 1.25; Si(s) 0.35 -0.80 -0.97; Mo(s) -0.46 1.88 -0.86; Mo(s) -2.33 -0.12 -0.90; Si(s) -3.37 2.69 -1.03; Si(s) -2.85 -2.47 0.06; Mo(s) 3.13 -1.52 -0.99; Mo(s) 1.27 -3.48 -0.93; Si(s) 3.56 0.81 0.00; Si(s) 1.81 2.48 0.08"}}, "notes": ["No barrier was sought between the gas and its adsorbed state."], "run_times": ["a search for a fragment's poses with the learned potential PET-MAD (60 atoms): 588 s on 16 vCPUs (AMD EPYC).", "a search for a step's saddles with the learned potential PET-MAD, 2 runs (60 atoms): 1,363 to 1,513 s each on 16 vCPUs (AMD EPYC, Intel Xeon).", "rev-vdW-DF2 search for a saddle and its ends in our DFT code, with the learned potential PET-MAD choosing the steps, 4 runs (60 atoms): 675 to 1,878 s each on 16 vCPUs (AMD EPYC, Intel Xeon).", "rev-vdW-DF2 relaxation of a slab in our DFT code (54 atoms): 20 s on 16 vCPUs (AMD EPYC).", "rev-vdW-DF2 single point on a slab in our DFT code, with a search for lower electronic states, 3 runs (54 to 60 atoms): 17 to 262 s each on 16 vCPUs (AMD EPYC, Intel Xeon).", "r²SCAN+rVV10 single point on a slab in our DFT code, with a search for lower electronic states, 2 runs (54 to 60 atoms): 51 to 227 s each on 16 vCPUs (AMD EPYC).", "optB88-vdW single point on a slab in our DFT code, with a search for lower electronic states, 2 runs (54 to 60 atoms): 41 to 331 s each on 16 vCPUs (Intel Xeon).", "RPBE single point on a slab in our DFT code, with a search for lower electronic states, 2 runs (54 to 60 atoms): 41 to 211 s each on 16 vCPUs (AMD EPYC, Intel Xeon).", "searches for saddles and their ends with a learned potential, and not DFT (60 atoms): 25 s on one shared H100.", "rev-vdW-DF2 force constants of an adsorbate by finite differences in our DFT code (60 atoms): 792 s on 16 vCPUs (Intel Xeon)."]}